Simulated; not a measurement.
{"material": "amorphous Ta₀.₈Al₀.₂O₂.₃ on 4H-SiC", "family": "amorphous insulators on GaN and silicon carbide", "design": {"channel": "4H-SiC", "host": "Ta", "guest": "Al", "share": 0.2, "nitrogen": 0}, "what": "band alignment of amorphous Ta₀.₈Al₀.₂O₂.₃ on 4H-SiC(0001)", "method": "The line-up is the mean of 10 stacks in r²SCAN, and the insulator's edges are the median of 6 vibrating cells in dielectric-dependent PBE0. All were quenched with the learned potential PET-MAD. The channel's edges are HSE06's, with spin–orbit coupling. The code is our DFT code, but for the channel's lattice and spin–orbit shift and the permittivity, which are VASP's. The interfaces are abrupt, with no interlayer. A stack has a gap if r²SCAN gives it over 0.3 eV at its one k-point. The others are averaged in, and the barriers are unsound if they are the majority. The optical permittivity is from r²SCAN in VASP.", "check_against_measurements": {"summary": "Barriers for holes were compared with 18 photoemission values from three groups, mostly of simple oxides on GaN. A change of insulator within one group's values was 0.63 eV off, against 1.03 eV for predicting no change, but among the metal oxides alone it was hardly better than predicting no change. Barriers for electrons failed the same check (1.6 eV off, no better than no change), and oxynitrides, the interface's own dipole and the other properties are unchecked.", "properties": {"barrier for holes": {"bar": "missed, with an error in a change of 0.63 eV, where 0.5 was allowed and predicting no change gives 1.03", "least_change_taken_as_resolved": "0.65 eV"}}, "failed": {"barrier for electrons": "an error in a change of 1.63 eV, against a bar of 0.50 and 1.60 for predicting no change"}}, "known_limit": "Against 12 measured cases on GaN and SiC, ten of this method's conduction edges were within about 0.8 eV, as often high as low. MgO's was about 3 eV too low, and that of an oxide of Al and Ti 1.5 eV too high. So a change in the barrier for electrons between insulators was no better than predicting none.", "caveats": ["By our own rule, a cell is partly crystallised if its cations' strongest Bragg peak is over half a perfect crystal's. Glassy ones have 0.15 to 0.4 of it, and some lie between.", "The hybrid's gaps of these glasses can miss those of real films by about 2 eV either way. Silica's is 9.9 eV against a measured 8.9 (Afanas'ev and Stesmans, 2000), and MgO's barriers on GaN are 2.3 eV for holes and 0.1 for electrons, against a measured 1.2 and 2.8 (Supardan and colleagues, 2019)."], "percent_of_stacks_with_a_gap": 100.0, "channel_gap_ev": 3.137, "values": {"electron_barrier_ev": 0.256, "hole_barrier_ev": 2.276, "insulator_gap_ev": 5.669, "density_g_cm3": 6.375, "optical_permittivity": 3.744}, "standard_errors_of_sampling": {"electron_barrier_ev": 0.13, "hole_barrier_ev": 0.107, "insulator_gap_ev": 0.117, "density_g_cm3": 0.117, "optical_permittivity": 0.077}, "partly_crystallised_but_counted_with_the_rest": {"stacks": "0 of 10", "cells_of_the_glass": "0 of 6"}, "definitions": "The barrier for holes is the channel's valence edge less the insulator's, and that for electrons is the insulator's conduction edge less the channel's. By our own rule, the glass's valence edge passes over one filled level for every 20 anions, which in oxides usually puts it 0.2 to 0.7 eV under the highest, and with nitrogen can put it further. Its conduction edge passes over up to as many empty levels that are spread over fewer than ten atoms.", "run_times": ["r²SCAN and HSE06 on the channel's crystal in our DFT code (8 atoms): 8 s on 16 vCPUs (Intel Xeon).", "melt, quench and vibrations of the glass with PET-MAD, 6 runs (99 atoms): 953 to 1,958 s each on 4 vCPUs (AMD EPYC, Intel Xeon).", "r²SCAN relaxation of the glass in our DFT code, 6 runs (99 atoms): 158 to 726 s each on 16 vCPUs (AMD EPYC, Intel Xeon).", "levels of the glass in our DFT code, once with HSE06 and twice with dielectric-dependent PBE0, 6 runs (99 atoms): 234 to 569 s each on 16 vCPUs (AMD EPYC, Intel Xeon).", "melt and quench of the insulator on the channel with PET-MAD, 10 runs (279 atoms): 725 to 3,157 s each on 16 vCPUs (AMD EPYC, Intel Xeon).", "r²SCAN relaxation of the stack in our DFT code, 10 runs (375 atoms): 165 to 939 s each on 16 vCPUs (AMD EPYC, Intel Xeon)."]}